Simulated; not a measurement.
{"formula": "Li3CrO4Cl", "space_group": "P4/nmm", "property": "effective masses", "method": {"name": "r²SCAN without spin–orbit coupling or phonons, as the bare bands' conductivity masses, averaged over each edge's carriers at 300 K", "program": "The DFT code and BoltzTraP2 26.3.1"}, "notes": ["A carrier's mass is the harmonic mean over directions.", "The distance to the next band is the least at one k-point, among the states within 0.1 eV of the edge.", "Values are capped at 50 mₑ. A heavier mass is only rough, and the interpolation's noise can make it far too light.", "The remaining notes are on the crystal's structure and ground state.", "In a chromate or an alkali metal's vanadate, the gap in r²SCAN can be too wide, as four were by 15 to 23% in our tests."], "caution": "Some of these results are doubtful; see the notes after them.", "values": {"electron_mass_mₑ": 4.2, "electron_masses_by_direction_mₑ": {"in the ab plane": 2.9, "along c": "over 50"}, "electron_density_of_states_mass_mₑ": 6.8, "effective_density_of_conduction_states_at_300_K_per_cm3": 4.4e+20, "conduction_bottom_at": "Γ", "distance_to_the_next_conduction_band_eV": 0.07, "hole_mass_mₑ": 4.7, "hole_masses_by_direction_mₑ": {"in the ab plane": 5.4, "along c": 3.8}, "hole_density_of_states_mass_mₑ": 8.1, "effective_density_of_valence_states_at_300_K_per_cm3": 5.8e+20, "valence_top_at": "Γ", "distance_to_the_next_valence_band_eV": 0.0}, "structure": {"origin_choice": 2, "cell": {"a": 6.71, "c": 4.783}, "sites": [["Li", "2c", 0.25, 0.25, 0.3452], ["Li", "4d", 0, 0, 0], ["Cr", "2b", 0.75, 0.25, 0.5], ["Cl", "2c", 0.25, 0.25, 0.8252], ["O", "8i", 0.25, 0.5548, 0.2924]], "relaxed_in": "r²SCAN", "starting_structure": "a calculated one from the Materials Project"}, "ground_state": {"method": "r²SCAN", "program": "dft", "energy_above_hull_meV_per_atom": 15, "magnetic_order": "none"}, "notes_on_the_results": {"notes": ["Electrons, whose edge lies at Γ: 2.89 mₑ in the ab plane and 63 along c, with a harmonic mean of 4.23. Their density-of-states mass, with all bands and valleys, is 6.75 mₑ. At the edge's own wavevector, the next band lies 0.16 eV higher. Among the states within 0.1 eV of the edge, that vertical distance falls to about 0.07 eV."], "on_the_method": {"known_error": "We have no test on bands as narrow as its electrons' and holes', whose masses depend strongly on the functional, and whose real carriers often hop as small polarons."}}, "run_times": {"this_property": ["r²SCAN single point with band energies (18 atoms, 48 k-points, bands at 36 k-points): 11 s on 4 vCPUs (Intel Xeon).", "r²SCAN single point with band energies, 4 runs (18 atoms, 48 k-points): from 7 s (bands at 152 k-points) to 19 s (bands at 320 k-points) on 16 vCPUs, summing to 45 s.", "BoltzTraP2, band interpolation and Boltzmann transport (18 atoms, 10 bands, 336 irreducible k-points): 7 s on 4 vCPUs (AMD EPYC).", "Together these used 13 vCPU-minutes."]}}